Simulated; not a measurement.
{"formula": "CaH2", "space_group": "Pnma", "property": "relaxed structure and ground state", "method": {"name": "rVV10", "program": "VASP 6.6.1", "in_general": "The crystal is relaxed with density functional theory in VASP, a plane-wave PAW code, using rVV10, a nonlocal van der Waals functional, with spin. DFT starts from a learned potential's guess (PET-MAD or PET-OMat) where that lies near the starting structure, and from the starting structure too where the guess goes far. A few collinear magnetic orders are tried wherever a moment survives, and the relaxation keeps the starting symmetry unless such an order lowers it. All this is at 0 K, for perfectly ordered crystals, without zero-point energy, spin–orbit coupling or a Hubbard U. VASP gives the energies, forces and stresses, and our own optimiser moves the atoms and the cell, with the stress corrected for the finite cutoff."}, "values": {"volume_Å3_per_atom": 11.74, "density_g_per_cm3": 1.98, "formation_energy_eV_per_atom": -0.658, "band_gap_eV": 3.13, "least_direct_gap_eV": 3.82, "magnetic_order": "none"}, "structure": {"cell": {"a": 5.877, "b": 3.548, "c": 6.756}, "sites": [["Ca", "4c", 0.2398, 0.25, 0.1108], ["H", "4c", 0.3559, 0.25, 0.4274], ["H", "4c", 0.4739, 0.25, 0.825]], "relaxed_in": "rVV10", "starting_structure": "a measured one from the Crystallography Open Database", "before_relaxation": {"space_group": "Pnma", "cell": {"a": 5.97, "b": 3.602, "c": 6.834}, "sites": [["Ca", "4c", 0.2396, 0.25, 0.1099], ["H", "4c", 0.362, 0.25, 0.428], ["H", "4c", 0.471, 0.25, 0.828]]}}, "measured": ["Measured at 150 K: a = 5.970 Å, b = 3.602 Å and c = 6.834 Å (Lang et al., Journal of the American Chemical Society, 2010; COD 4103660). The relaxed volume is 4.1% smaller. In the measured cell, the relaxed fractional coordinates put every atom within 0.04 Å of its measured place."], "notes_on_the_results": {"notes": ["Relaxed CaH₂: space group Pnma, 12 atoms in the primitive cell, 11.74 Å³ per atom, 1.98 g/cm³", "Neighbours: Ca has 9 H at 2.24 to 2.61 Å. H1 has 4 Ca (3 at 2.24 and 1 at 2.27 Å). H2 has 5 Ca (1 at 2.37, 2 at 2.48 and 2 at 2.61 Å). The shortest Ca–Ca distance is 3.49 Å.", "Formation energy: −0.658 eV per atom, from fcc Ca (space group Fm-3m) and H₂ molecules.", "Magnetism: no moments survive from a start with parallel spins.", "Band gap (rVV10): 3.13 eV, indirect, from a point near k = (0.33, 0, 0) to a point near k = (0.43, 0.38, 0). The least direct gap is 3.82 eV, at a point near k = (0.17, 0, 0.33). Here k is in the reciprocal axes of the conventional cell."]}, "run_times": {"this_calculation": ["VASP, rVV10 single point, 2 runs (12 atoms): 31 s (45 k-points, spin-polarised, light settings) and 51 s (144 k-points) on 16 vCPUs.", "The learned potential PET-OMat, finite-difference Hessian to precondition DFT's relaxation (12 atoms): 12 s on 4 vCPUs (AMD EPYC).", "VASP, rVV10 relaxation (12 atoms, 45 k-points, 3 steps): 49 s on 16 vCPUs (AMD EPYC).", "VASP, rVV10 single point with band energies (12 atoms, 60 k-points, bands at 139 k-points): 74 s on 16 vCPUs (AMD EPYC).", "Together these used 55 vCPU-minutes."]}}